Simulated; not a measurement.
{"formula": "PbZrO3", "space_group": "Cm", "property": "Pockels effect", "method": {"name": "r²SCAN perturbation theory for χ⁽²⁾, the Raman tensors, the Born charges and the vibrations at Γ, in a clamped cell at 0 K and at low optical frequency", "program": "The DFT code, with our own scripts for combining those by Veithen, Gonze and Ghosez's formula", "known_error": "The error of these figures isn't known, since our tests against measurement counted no such run."}, "notes": ["Where a cation has a lone pair, as Pb, Bi and Sn can, r²SCAN can greatly overstate the polar distortion, as it did in PbTiO₃ and Sn₂P₂S₆.", "The values leave out spin–orbit coupling.", "The remaining notes are on the crystal's structure and ground state.", "The gap in r²SCAN is typically 20 to 30% too narrow, by our tests.", "With spin–orbit coupling a gap in r²SCAN is usually too narrow, so it needn't be nearer the real one than the gap without."], "caution": "Some of these results are doubtful; see the notes after them.", "structure": {"cell": {"a": 8.39, "b": 8.267, "c": 4.203, "beta": 90.6}, "sites": [["Pb", "2a", 0, 0, 0], ["Pb", "2a", 0.4837, 0, 0.9485], ["Zr", "4b", 0.2133, 0.2505, 0.5209], ["O", "2a", 0.1613, 0, 0.5526], ["O", "2a", 0.7129, 0, 0.5795], ["O", "4b", 0.1873, 0.233, 0.0392], ["O", "4b", 0.4516, 0.2193, 0.5635]], "relaxed_in": "r²SCAN", "starting_structure": "a calculated one from the Materials Project"}, "values": {"largest_r_pm_per_V": null, "largest_n3r_pm_per_V": null, "largest_n3r_over_the_permittivity_along_the_field_pm_per_V": null}, "ground_state": {"method": "r²SCAN", "program": "dft", "energy_above_hull_meV_per_atom": 38, "magnetic_order": "none"}, "notes_on_the_results": {"notes": ["This run failed a check, so its figures are only in these notes, as calculated, and aren't given as values. A polar vibration, at 6 cm⁻¹, is too near zero to tell whether the crystal would distort, since for such a vibration a real frequency under 24 cm⁻¹ can't be told from an imaginary one. That vibration's kinetic energy is 59% Pb, 30% O and 11% Zr. The polar vibrations' springs are so weak, above all that of the one at 6 cm⁻¹, that an error of 0.06 eV/Å² in the force constants could change the result by more than a quarter.", "The electrons' response keeps r²SCAN's own gap, which is about 3.6 eV on its k-mesh, though a mesh can miss the band edges. The cell is clamped, as above its acoustic resonances, so the part that a piezoelectric strain adds is left out.", "r in pm/V, with its electrons' and its ions' parts in brackets, and x, y and z along a, b and c: r₄₂ = −765 (−0.33, −765), r₆₂ = +322 (+0.31, +321), r₃₃ = −7.24 (−0.17, −7.07), r₁₁ = +5.21 (+0.17, +5.05), r₂₃ = −3.93 (−0.32, −3.62), r₂₁ = +3.86 (+0.29, +3.57), and the other independent entries are smaller.", "The largest coefficient for any polarisation of the light and direction of the field is 830 pm/V, for light polarised at θ = 49° from z and φ = 111° from x, and a field along b. The clamped permittivity along that field is 6655.", "Of that coefficient, taken as positive, the electrons give +0.43 pm/V and the ions +830. The ions' largest part comes from the vibration at 6 cm⁻¹ (+824 pm/V, with its kinetic energy 59% on Pb, 30% on O and 11% on Zr). With the force constants stiffer by an assumed error of 0.06 eV/Å², the largest r would be about 74.1 pm/V. With them as much softer, it could change far more.", "The electrons' refractive index n at low frequency is 2.313 for light polarised at θ = 54° from z and φ = 180° from x; 2.358 at θ = 36° from z and φ = 0° from x; 2.372 along b (x lies along a, and z is normal to a and b). A field E changes the refractive index n by −n³rE/2.", "The product n³r reaches 10758 pm/V, for about the same light and field as r.", "The ratio of n³r to the clamped permittivity along the field reaches 13.5 pm/V, for light polarised at θ = 50° from z and φ = 112° from x, and a field at θ = 49° from z and φ = 176° from x. There n is 2.348, the clamped permittivity is 54.3, and r is 57.0 pm/V, of which the electrons give +0.54 pm/V and the ions +56.5. The ions' largest part comes from the vibration at 6 cm⁻¹ (+49.0 pm/V, with its kinetic energy 59% on Pb, 30% on O and 11% on Zr). With the force constants stiffer by an assumed error of 0.06 eV/Å², the r in the largest n³r over the permittivity would be about 11.9 pm/V. With them as much softer, it could change far more.", "The remaining notes are on the crystal's structure and ground state.", "The crystal's relaxation began in space group Pm with 20 atoms in the primitive cell, and ended within 0.03 Å of the higher symmetry of space group Cm."]}, "run_times": {"this_property": ["r²SCAN DFPT Raman tensors and χ⁽²⁾ with their ground state (10 atoms, 36 k-points, 175-point k-mesh for the density and further k-points of its own for the field's response): 2.3 min on 16 vCPUs (AMD EPYC).", "r²SCAN DFPT Γ-point phonons, permittivity and Born charges with their ground state (10 atoms, 64 k-points, further k-points of its own for the field's response): 25 s on 16 vCPUs (AMD EPYC).", "r²SCAN DFPT Γ-point phonons with their ground state (10 atoms, 216 k-points): 41 s on 16 vCPUs (AMD EPYC).", "Together these used 54 vCPU-minutes."]}}